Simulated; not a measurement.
{"formula": "Sr2PdAg3Ga4", "space_group": "P-4m2", "property": "relaxed structure and formation energy", "method": {"name": "r²SCAN", "program": "dft", "known_error": "On alloys and other crystals with few anions or none in our tests, it missed measured formation enthalpies by 0.05 eV per atom and volumes by 1.5% on average. Its competing phases and elements may have used any of our builds. Put on one zero, their energies agreed within 0.13 meV per atom in nine of ten, but about one magnetic run in fifty ended in another state."}, "notes": ["A learned potential took the relaxation's first steps, and DFT finished it. No distortion of lower symmetry was looked for, except any that an order of spins or orbitals brings, so the crystal may be unstable against one.", "The hull is built from a list of measured and predicted phases of these elements, in the same method. Most of those were relaxed by a learned potential and then loosely by DFT, which in a few left the potential's cell as it was.", "In our tests the cohesive energies of 22 transition metals missed by 0.4 eV per atom on average, and a compound carries its elements' errors in proportion.", "The states at the Fermi level are averaged over about 0.1 eV.", "A label such as Ag1 counts that element's sites, in the structure's order.", "The formation energy is relative to fcc Sr (ferromagnetic in r²SCAN, unlike the real metal; the moments lower that metal by about 8 meV per Sr atom), fcc Pd (ferromagnetic in r²SCAN, unlike the real metal; the moments lower that metal by about 10 meV per Pd atom), fcc Ag and α-Ga.", "Our list of phases has no other structure of this formula, so none was compared."], "structure": {"cell": {"a": 4.437, "c": 10.857}, "sites": [["Sr", "2g", 0, 0.5, 0.2478], ["Pd", "1a", 0, 0, 0], ["Ag", "1b", 0.5, 0.5, 0], ["Ag", "2g", 0, 0.5, 0.6376], ["Ga", "1c", 0.5, 0.5, 0.5], ["Ga", "1d", 0, 0, 0.5], ["Ga", "2g", 0, 0.5, 0.8814]], "relaxed_in": "r²SCAN", "before_relaxation": {"source": "a calculated one from the Alexandria database", "space_group": "P-4m2", "cell": {"a": 4.464, "c": 11.04}, "sites": [["Sr", "2g", 0, 0.5, 0.2483], ["Pd", "1a", 0, 0, 0], ["Ag", "1b", 0.5, 0.5, 0], ["Ag", "2g", 0, 0.5, 0.639], ["Ga", "1c", 0.5, 0.5, 0.5], ["Ga", "1d", 0, 0, 0.5], ["Ga", "2g", 0, 0.5, 0.8789]]}}, "values": {"formation_energy_eV_per_atom": -0.41, "energy_above_hull_meV_per_atom": 64, "cohesive_energy_eV_per_atom": 3.18, "band_gap_eV": 0.0, "states_at_fermi_level_per_eV_per_atom": 0.5, "unenhanced_sommerfeld_coefficient_mJ_per_K2_per_mol_of_atoms": 1.19, "density_g_per_cm3": 6.87, "volume_Å3_per_atom": 21.37, "magnetic_order": "none", "dimensions_of_bonding": 3, "is_polar": false, "nearest_neighbours_Å": {"Ag–Ga": 2.57, "Pd–Ga": 2.57, "Sr–Ag": 3.37}, "neighbours": {"Sr": "6 Ag (4 at 3.37 and 2 at 3.49 Å), 8 Ga (4 at 3.44 and 4 at 3.52 Å) and 2 Pd at 3.49 Å", "Pd": "4 Ga at 2.57 Å, 4 Ag at 3.14 Å and 4 Sr at 3.49 Å [distorted cuboctahedron]", "Ag1": "4 Ga at 2.57 Å, 4 Pd at 3.14 Å and 4 Sr at 3.49 Å [distorted cuboctahedron]", "Ag2": "5 Ga (1 at 2.65 and 4 at 2.67 Å) and 4 Sr at 3.37 Å", "Ga1 and Ga2": "4 Ag at 2.67 Å, 4 Ga at 3.14 Å and 4 Sr at 3.52 Å [distorted cuboctahedron]", "Ga3": "2 Pd at 2.57 Å, 3 Ag (2 at 2.57 and 1 at 2.65 Å) and 4 Sr at 3.44 Å"}, "lowest_mixture_of_other_formulas": [{"formula": "SrPdGa3", "space_group": "Cmcm", "share_of_atoms": 0.5, "formation_energy_eV_per_atom": -0.659, "structure_is_from": "the Materials Project"}, {"formula": "SrAg5", "space_group": "P6/mmm", "share_of_atoms": 0.3, "formation_energy_eV_per_atom": -0.181, "structure_is_from": "the Materials Project"}, {"formula": "SrGa2", "space_group": "P6/mmm", "share_of_atoms": 0.15, "formation_energy_eV_per_atom": -0.602, "structure_is_from": "the Materials Project"}, {"formula": "Ag", "share_of_atoms": 0.05}], "energy_above_that_mixture_meV_per_atom": 64}, "notes_on_the_results": {"notes": ["No lower state came from starting with parallel spins."]}, "run_times": {"relaxation_and_ground_state": ["The learned potential PET-MAD, first guess at the structure, which DFT may not use (10 atoms): 9 s on 4 vCPUs (Intel Xeon).", "r²SCAN single point, 5 runs (10 atoms): from 12 s (144 k-points, light settings) to 19 s (384 k-points) on 4 vCPUs (AMD EPYC), summing to 84 s.", "r²SCAN relaxation (10 atoms, 192 k-points, 7 steps): 15 s on 16 vCPUs (AMD EPYC).", "r²SCAN single point with band energies (10 atoms, 200 k-points, bands at 121 k-points): 23 s on 16 vCPUs (AMD EPYC).", "Together these used 16 vCPU-minutes."]}}